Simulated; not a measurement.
{"formula": "CdTe", "space_group": "F-43m", "property": "the thermal expansion, the Grüneisen parameter, and the volume and bulk modulus when warm", "method": {"name": "quasi-harmonic phonons, starting from the crystal as relaxed in r²SCAN+rVV10", "program": "The DFT code; the learned potential PET-OMAD; the learned potential PET-MAD; the learned potential PET-OMat", "settings": {"functional": "PBEsol", "axes": false}, "run_in": "PBEsol", "by_quantity": ["bulk modulus: PBEsol, Reuss's bound at 300 K, on the crystal relaxed again in that", "Grüneisen parameter, linear thermal expansion: PBEsol, quasi-harmonic to first order, at 300 K, on the crystal relaxed again in that", "heat capacity: PBEsol, quasi-harmonic to first order, at constant pressure, with the electrons' part, if any, at 300 K, on the crystal relaxed again in that", "mean linear thermal expansion: PBEsol, quasi-harmonic to first order, on the crystal relaxed again in that"], "in_general": "Phonons at a few wavevectors are calculated with the crystal pulled and pushed, after relaxing it in the chosen functional. Grüneisen's relation gives the expansion, at the volume of 0 K. Further anharmonicity and magnetic disorder are left out. For 50 simple crystals at 300 K, PBEsol and r²SCAN were typically 5–10% off measurement, and one time in ten a quarter off (Adachi, 2009; Corruccini and Gniewek, 1961; others). The DFT code gives the forces and stresses. Our own scripts take the compliance and the phonons by finite differences, and sum over the modes. Learned potentials, on structures that they relaxed, usually guide the choice of wavevectors and swelling.", "caveats": ["Learned potentials only chose its wavevectors and screened its stability.", "Here the full approximation takes each frequency as a straight line in the strain. In our test on seven cubic crystals, a fifth to a third of its rise over the first-order value came from that simplification.", "This first-order formula was chosen here over the full quasi-harmonic one because it matched measured expansions better, and this crystal may have been among those compared."]}, "caution": "Some of these results are doubtful; see the notes after them.", "structure": {"cell": {"a": 6.52}, "sites": [["Cd", "4a", 0, 0, 0], ["Te", "4c", 0.25, 0.25, 0.25]], "relaxed_in": "r²SCAN+rVV10", "starting_structure": "a measured one from the Crystallography Open Database"}, "values": {"mean_linear_thermal_expansion_at_300_K_by_PBEsol_in_10⁻⁶/K": 5.3, "mean_linear_thermal_expansion_from_300_to_1000_K_by_PBEsol_in_10⁻⁶/K": 5.5, "mean_Grüneisen_parameter_at_300_K_by_PBEsol": 0.55, "thermal_pressure_coefficient_at_300_K_by_PBEsol_in_MPa/K": 0.65, "Reuss_bulk_modulus_at_300_K_by_PBEsol_in_GPa": "40.5 (and 41.4 at 0 K without vibrations)", "heat_capacity_at_constant_pressure_at_300_K_by_PBEsol_in_J/(K·mol_of_atoms)": 24.4, "volume_at_300_K_with_vibrations_by_PBEsol_in_Å³_per_atom": "34.35 (and 34.17 without them)", "mean_linear_thermal_expansion_at_300_K_in_the_full_quasi-harmonic_approximation_by_PBEsol_in_10⁻⁶/K": 5.5, "share_of_the_positive_part_of_the_expansion_at_300_K_that_modes_with_a_negative_Grüneisen_parameter_cancel_by_PBEsol_in_%": 50}, "notes_on_the_results": {"notes": ["Thermal expansion, quasi-harmonic to first order, in the DFT code with PBEsol, after relaxing the crystal again in that method, to 34.17 Å³ per atom. The phonons are frozen waves at 6 special wavevectors, in supercells of up to 12 atoms, with the crystal pulled and pushed by up to 0.8%. The wavevectors were chosen by the learned potentials PET-OMAD and PET-MAD, which give 6.5 and 5.8 × 10⁻⁶/K for the mean coefficient, on structures that the potentials relaxed and DFT didn't. In our tests such a set typically missed a denser one's mean coefficient by 1%, and one time in ten by 4%.", "At 300 K the mean linear coefficient is 5.3 × 10⁻⁶/K. The mean coefficient is 2.8 at 100 K, 4.8 at 200 K, 5.4 at 400 K, 5.5 at 500 K, 5.6 at 700 K, 5.6 at 1000 K and 5.6 at 1300 K, and averages 5.5 from 300 to 1000 K. The modes and the stiffness are kept as at 0 K, so a real crystal's coefficient usually rises further when hot.", "At 300 K the coefficient is the mean Grüneisen parameter, 0.55, times the heat capacity, 1.18 J/(K cm³), over three times the bulk modulus, 41.0 GPa by Reuss's bound, all at the volume that zero-point motion gives at 0 K. The first two multiply to the thermal pressure coefficient, by which the pressure rises at fixed volume: 0.65 MPa/K. The full quasi-harmonic approximation, which lets the crystal soften as it swells, gives 5.5 × 10⁻⁶/K, and in insulators tends to overshoot. Here the full approximation takes each frequency as a straight line in the strain. In our test on seven cubic crystals, a fifth to a third of its rise over the first-order value came from that simplification.", "The lowest third of the modes, at 37 cm⁻¹ on average and with 57% of their kinetic energy on Cd, have a Grüneisen parameter of −1.54, and add −5.0 × 10⁻⁶/K to the mean coefficient. For the middle third (116 cm⁻¹, 51% on Cd) those are 1.35 and 4.3, and for the highest (148 cm⁻¹, 58% on Te) 1.89 and 6.0. In our test, a finer set of wavevectors typically moved such a parameter by under 0.1, but by up to 0.4, and a frequency by up to 6%.", "Modes with a negative Grüneisen parameter, which stiffen as the crystal swells, take 5.3 × 10⁻⁶/K from the mean coefficient, which is 50% of what the rest adds. They lie at 36 cm⁻¹ on average, with 57% of their kinetic energy on Cd.", "Zero-point motion changes the static crystal's volume by +0.28%, and warming to 300 K by a further +0.26%, which makes 34.35 Å³ per atom. That takes the bulk modulus from the static crystal's 41.4 GPa to 40.5. The heat capacity at 300 K is 24.4 J/(K·mol of atoms) at constant volume, and 24.4 at constant pressure.", "The calculated modes' frequencies follow, in cm⁻¹ at the volume of 0 K, with each one's Grüneisen parameter under an even pressure in brackets. At q = (1/6, 1/6, 1/6), which stands for 7.4% of the zone: 2 × 19 (−1.23), 49 (1.15), 2 × 141 (1.86), 159 (1.35). At L, which stands for 3.7% of the zone: 2 × 28 (−3.02), 106 (0.59), 143 (1.85), 2 × 143 (1.98). At q = (1/2, 1/6, 1/6), which stands for 22.2% of the zone: 32 (−1.88), 37 (−0.79), 79 (1.21), 143 (1.94), 143 (1.99), 153 (1.42). At q = (1/2, 1/2, 1/6), which stands for 22.2% of the zone: 32 (−2.07), 43 (−0.85), 95 (1.01), 140 (1.74), 143 (1.99), 151 (1.81). At q = (5/6, 1/6, 1/6), which stands for 22.2% of the zone: 35 (−2.98), 44 (−1.54), 110 (1.36), 135 (1.47), 146 (2.08), 150 (1.98). At q = (5/6, 1/2, 1/6), which stands for 22.2% of the zone: 40 (−1.60), 49 (−0.99), 107 (1.24), 130 (1.60), 146 (2.06), 153 (1.95). Here q is in the reciprocal axes of the conventional cell.", "In DFT the crystal is stable at the wavevectors that were calculated, near the volume that zero-point motion gives it, and hasn't been tested elsewhere. It is stable throughout the zone in the learned potentials PET-OMAD, PET-MAD and PET-OMat, on structures that the potentials relaxed and DFT didn't. Left out are defects, melting and other changes of phase, and any anharmonicity beyond the modes' shift with strain."], "on_the_method": {"caveats": ["The wavevectors were chosen by the learned potentials PET-OMAD and PET-MAD, which give 6.5 and 5.8 × 10⁻⁶/K for the mean coefficient, on structures that the potentials relaxed and DFT didn't. In our tests such a set typically missed a denser one's mean coefficient by 1%, and one time in ten by 4%.", "For the middle third (116 cm⁻¹, 51% on Cd) those are 1.35 and 4.3, and for the highest (148 cm⁻¹, 58% on Te) 1.89 and 6.0. In our test, a finer set of wavevectors typically moved such a parameter by under 0.1, but by up to 0.4, and a frequency by up to 6%."]}}, "run_times": {"this_calculation": ["PBEsol single point, 13 runs: from 1 s (2 atoms, 5×5×5 k-mesh) to 26 s (4 atoms, 420 k-points) on 4 vCPUs (Intel Xeon), summing to 1.8 min.", "PBEsol single point, 34 runs (12 atoms): from 20 s (144 k-points) to 72 s (150 k-points) on 16 vCPUs (Intel Xeon), summing to 22 min.", "PBEsol relaxation (2 atoms, 7×7×7 k-mesh, 4 steps): 5 s on 4 vCPUs (Intel Xeon).", "The learned potential PET-OMAD, relaxation, and quasi-harmonic phonons in supercells (2-atom unit cell): 18 s on 4 vCPUs (AMD EPYC).", "The learned potential PET-MAD, relaxation, and quasi-harmonic phonons in supercells (2-atom unit cell): 27 s on 4 vCPUs (AMD EPYC).", "The learned potential PET-OMat, relaxation, and quasi-harmonic phonons in supercells (2-atom unit cell): 21 s on 4 vCPUs (AMD EPYC).", "Together these used 6.1 vCPU-hours."]}}